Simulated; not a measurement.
{"fragment": "SiH4", "formula": "SiH4", "face": "Ru(0001)", "about": "Part of a network of reactions for the thermal atomic layer deposition of Ru on itself. The slab was cut from the crystal at rev-vdW-DF2's lattice (a = 2.711, c = 4.276 Å), and is 6.4 Å thick, with its lowest 50% of atoms held. In rev-vdW-DF2's tests of this slab with Cl, CO and an adatom, a finer k-mesh than the energies' moved an energy of adsorption by up to 0.01 eV (0.5%), a wider cell (where the site was the same) by 0.01 eV (0.6%), and more held layers by 0.07 eV (3.3%), where the percentages are of those energies' mean size.", "method": "Plane-wave PAW DFT. rev-vdW-DF2 made the structures and vibrations, from starts that learned potentials proposed, and r²SCAN+rVV10, optB88-vdW and RPBE are single points on those structures. optB88-vdW is close kin to rev-vdW-DF2, so their agreement shows little, and RPBE has no dispersion, so it binds large fragments too weakly. A star marks what is adsorbed. Each fragment is alone in its cell on a clean face, where a film that grows is crowded and rough. Energies are electronic, with no zero-point energy unless they say so. The slab is Ru64, with its lowest 32 atoms held, in a cell of 1.02 nm² by 25 Å, with a dipole correction. Its k-mesh is 2×2 shifted for structures and 3×3 shifted for energies, which are extrapolated from a Gaussian smearing of 0.2 eV. Each energy had a search for lower electronic states. rev-vdW-DF2's also tested for a magnet, and the other methods have spin only where it found one. Free molecules and solids were relaxed in rev-vdW-DF2 too, in cells and meshes of their own, and each method has one cutoff for them and the slab. Atoms count as bonded within 1.22 times the sum of their covalent radii plus 0.1 Å, and hollows of different stacking aren't told apart. Wavenumbers are with the slab held still, so by the reduced mass the stretch of a bond to one of its atoms is too low, by up to about half where that atom is much the lighter.", "search": "The learned potential PET-MAD relaxed 32 starts, which were made by bringing the free molecule down onto the face, so a form that lies behind a barrier isn't among them. Another learned potential relaxed 96 more starts. DFT relaxed 4 of the proposed structures.", "known_errors": ["Against 9 binding energies of H, O and small molecules on Ru, Rh and Ir, derived from measurements, the mean absolute error was 0.33 eV (29% of the mean size) in rev-vdW-DF2, 0.49 (43%) in r²SCAN+rVV10, 0.33 (29%) in optB88-vdW and 0.29 (25%) in RPBE. In rev-vdW-DF2, all of them were too strong. RPBE's error is mostly that of NH₃ and two alkanes, which it binds too weakly or not at all. In rev-vdW-DF2, 7 differences between them of over 0.2 eV (0.61 on average) were 25% off, and 100% had the right sign. So rev-vdW-DF2 missed our pass mark (0.2 eV and 25%, with differences under 50% off and 85% right in sign). Trends between faces are barely tested. No measured case had a halogen, a precursor or a large ligand, or was on Mo or a compound.", "A random 75 early fragments were searched again, about three times as hard and from another seed. In rev-vdW-DF2 that found a state over 0.1 eV lower (3% of a mean formation energy) in 6 of them, by at most 0.8 eV. The larger ones among them had had about 50 to 65 starts on PET-MAD, where later ones have 112."], "first_starts_that_became_something_else_on_PET-MAD": {"SiH3* + H*": 27, "SiH2* + 2 H*": 4, "SiH* + 3 H*": 1}, "outcome": "No minimum was found in which it stays whole. In rev-vdW-DF2 the lowest of its starts relaxed to SiH2* + 2 H*.", "doubts": ["Some of these results are doubtful; see the notes after them."], "notes_on_the_results": {"doubts": ["It has a pose in rev-vdW-DF2 that counts as broken, though its Si–H distance is only 1.92 Å, so whether it stays whole depends on where a bond is taken to end."]}, "run_times": ["a search for a fragment's poses with the learned potential PET-MAD (69 atoms): 114 s on 16 vCPUs (AMD EPYC).", "relaxations with a learned potential, and not DFT (69 atoms): 11 s on one shared H100.", "rev-vdW-DF2 relaxation of a slab, 5 runs (64 to 69 atoms): 29 to 220 s each on 16 vCPUs (AMD EPYC).", "rev-vdW-DF2 single point on a slab, with a search for lower electronic states, 2 runs (64 atoms): 18 to 319 s each on 16 vCPUs (AMD EPYC).", "r²SCAN+rVV10 single point on a slab, with a search for lower electronic states (64 atoms): 115 s on 16 vCPUs (AMD EPYC).", "optB88-vdW single point on a slab, with a search for lower electronic states (64 atoms): 35 s on 16 vCPUs (AMD EPYC).", "RPBE single point on a slab, with a search for lower electronic states (64 atoms): 31 s on 16 vCPUs (AMD EPYC)."]}